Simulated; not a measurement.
{"series": "Ions by the loss of H from SnHX, in the gas", "what_changes": "the ligand X", "about": "These values are gathered from the members' own records, and the series may have further members that aren't given here. A pair of members is compared in the methods that have both. The methods disagree on it if two put it in opposite orders, each by more than any stated margin, and it's otherwise too close to tell if one is within that margin. Signs are counted likewise. A percentage is null where the mean size is within the margin. Agreement between methods doesn't show that they're right.", "quantities": [{"quantity": "the threshold at 0 K of dissociative attachment, with the electron on what is lost, in eV", "methods_and_checks": ["A threshold is the least energy that an electron has to bring for the parts at rest, with no barrier or resonance calculated, and a negative one means that the step gives out energy. Single points in PySCF, in a triple-zeta basis with diffuse functions (quadruple zeta for CCSD(T)), on ωB97X-D3(BJ) structures, with a shared spin–orbit shift and, unless the value is vertical, zero-point energy. A member may never have been made. Each ion has the lowest form that any start reached. Other isomers weren't searched for, and may lie lower. Thresholds of attachment aren't checked against measurements."], "members": [{"member": "e⁻ + SnH2 → SnH + H⁻ (X = H)", "ωB97M-V": 1.82, "PBE0-D3(BJ)": 1.91, "r²SCAN-D4": 1.84, "B2GP-PLYP-D3(BJ)": 1.99, "CCSD(T)": 1.86}, {"member": "e⁻ + SnHMe → SnMe + H⁻ (X = Me)", "ωB97M-V": 1.83, "PBE0-D3(BJ)": 1.91, "r²SCAN-D4": 1.85, "B2GP-PLYP-D3(BJ)": 1.99, "CCSD(T)": 1.88}, {"member": "e⁻ + SnHEt → SnEt + H⁻ (X = Et)", "ωB97M-V": 1.85, "PBE0-D3(BJ)": 1.93, "r²SCAN-D4": 1.87, "B2GP-PLYP-D3(BJ)": 2.01, "CCSD(T)": 1.89}, {"member": "e⁻ + SnH(CF3) → Sn(CF3) + H⁻ (X = CF3, trifluoromethyl)", "ωB97M-V": 1.83, "PBE0-D3(BJ)": 1.91, "r²SCAN-D4": 1.85, "B2GP-PLYP-D3(BJ)": 1.99, "CCSD(T)": 1.87}, {"member": "e⁻ + SnH(vinyl) → Sn(vinyl) + H⁻ (X = vinyl, vinyl)", "ωB97M-V": 1.86, "PBE0-D3(BJ)": 1.93, "r²SCAN-D4": 1.87, "B2GP-PLYP-D3(BJ)": 2.02, "CCSD(T)": 1.9}, {"member": "e⁻ + SnH(SiH3) → Sn(SiH3) + H⁻ (X = SiH3, silyl)", "ωB97M-V": 1.79, "PBE0-D3(BJ)": 1.88, "r²SCAN-D4": 1.81, "B2GP-PLYP-D3(BJ)": 1.96, "CCSD(T)": 1.84}, {"member": "e⁻ + SnHF → SnF + H⁻ (X = F)", "ωB97M-V": 1.78, "PBE0-D3(BJ)": 1.87, "r²SCAN-D4": 1.82, "B2GP-PLYP-D3(BJ)": 1.95, "CCSD(T)": 1.84}, {"member": "e⁻ + SnHCl → SnCl + H⁻ (X = Cl)", "ωB97M-V": 1.74, "PBE0-D3(BJ)": 1.84, "r²SCAN-D4": 1.78, "B2GP-PLYP-D3(BJ)": 1.91, "CCSD(T)": 1.8}, {"member": "e⁻ + SnHBr → SnBr + H⁻ (X = Br)", "ωB97M-V": 1.73, "PBE0-D3(BJ)": 1.82, "r²SCAN-D4": 1.76, "B2GP-PLYP-D3(BJ)": 1.89, "CCSD(T)": 1.78}, {"member": "e⁻ + SnHI → SnI + H⁻ (X = I)", "ωB97M-V": 1.7, "PBE0-D3(BJ)": 1.79, "r²SCAN-D4": 1.73, "B2GP-PLYP-D3(BJ)": 1.87, "CCSD(T)": 1.75}, {"member": "e⁻ + SnH(NH2) → Sn(NH2) + H⁻ (X = NH2, amido)", "ωB97M-V": 1.94, "PBE0-D3(BJ)": 2.02, "r²SCAN-D4": 1.96, "B2GP-PLYP-D3(BJ)": 2.1, "CCSD(T)": 1.98}, {"member": "e⁻ + SnH(NMe2) → Sn(NMe2) + H⁻ (X = NMe2, dimethylamido)", "ωB97M-V": 1.96, "PBE0-D3(BJ)": 2.03, "r²SCAN-D4": 1.97, "B2GP-PLYP-D3(BJ)": 2.12, "CCSD(T)": 2.0}, {"member": "e⁻ + SnH(OMe) → Sn(OMe) + H⁻ (X = OMe, methoxo)", "ωB97M-V": 1.92, "PBE0-D3(BJ)": 1.99, "r²SCAN-D4": 1.93, "B2GP-PLYP-D3(BJ)": 2.07, "CCSD(T)": 1.96}], "agreement": {"margin": 0.05, "all methods": {"on_each_member's_sign": {"agree": 13, "disagree": 0}, "on_each_pair's_order": {"agree": 46, "disagree": 0, "too_close_to_tell": 32}}, "PBE0-D3(BJ) against ωB97M-V": {"on_each_member's_sign": {"agree": 13, "disagree": 0}, "on_each_pair's_order": {"agree": 50, "disagree": 0, "too_close_to_tell": 28}, "mean_difference": 0.0831, "mean_absolute_difference_as_percent_of_the_mean_size": 4.5, "mean_absolute_difference_in_changes_between_members_as_percent_of_their_mean_size": 11.4}, "r²SCAN-D4 against ωB97M-V": {"on_each_member's_sign": {"agree": 13, "disagree": 0}, "on_each_pair's_order": {"agree": 49, "disagree": 0, "too_close_to_tell": 29}, "mean_difference": 0.0223, "mean_absolute_difference_as_percent_of_the_mean_size": 1.2, "mean_absolute_difference_in_changes_between_members_as_percent_of_their_mean_size": 11.9}, "B2GP-PLYP-D3(BJ) against ωB97M-V": {"on_each_member's_sign": {"agree": 13, "disagree": 0}, "on_each_pair's_order": {"agree": 50, "disagree": 0, "too_close_to_tell": 28}, "mean_difference": 0.163, "mean_absolute_difference_as_percent_of_the_mean_size": 8.9, "mean_absolute_difference_in_changes_between_members_as_percent_of_their_mean_size": 7.0}, "CCSD(T) against ωB97M-V": {"on_each_member's_sign": {"agree": 13, "disagree": 0}, "on_each_pair's_order": {"agree": 50, "disagree": 0, "too_close_to_tell": 28}, "mean_difference": 0.0462, "mean_absolute_difference_as_percent_of_the_mean_size": 2.5, "mean_absolute_difference_in_changes_between_members_as_percent_of_their_mean_size": 8.6}}}, {"quantity": "the threshold at 0 K of dissociative ionisation, in eV", "methods_and_checks": ["A threshold is the least energy that an electron has to bring for the parts at rest, with no barrier or resonance calculated, and a negative one means that the step gives out energy. Single points in PySCF, in a triple-zeta basis with diffuse functions (quadruple zeta for CCSD(T)), on ωB97X-D3(BJ) structures, with a shared spin–orbit shift and, unless the value is vertical, zero-point energy. A member may never have been made. Each ion has the lowest form that any start reached. Other isomers weren't searched for, and may lie lower. The check that follows covers only the members that are marked as within it. On 16 measured thresholds of dissociative ionisation (of halomethanes, three hydrides and three carbonyls), ωB97M-V is off by a mean of 0.25 eV (2.1%), which passes the limit of 3% that was set beforehand, as do its trends."], "members": [{"member": "e⁻ + SnH2 → SnH⁺ + H + 2 e⁻ (X = H)", "ωB97M-V": 9.85, "PBE0-D3(BJ)": 9.85, "r²SCAN-D4": 9.99, "B2GP-PLYP-D3(BJ)": 9.76, "CCSD(T)": 9.89}, {"member": "e⁻ + SnHMe → SnMe⁺ + H + 2 e⁻ (X = Me)", "ωB97M-V": 9.32, "PBE0-D3(BJ)": 9.27, "r²SCAN-D4": 9.4, "B2GP-PLYP-D3(BJ)": 9.22, "CCSD(T)": 9.38}, {"member": "e⁻ + SnHEt → SnEt⁺ + H + 2 e⁻ (X = Et)", "ωB97M-V": 9.27, "PBE0-D3(BJ)": 9.21, "r²SCAN-D4": 9.33, "B2GP-PLYP-D3(BJ)": 9.16, "CCSD(T)": 9.32}, {"member": "e⁻ + SnH(CF3) → Sn(CF3)⁺ + H + 2 e⁻ (X = CF3, trifluoromethyl)", "ωB97M-V": 10.28, "PBE0-D3(BJ)": 10.2, "r²SCAN-D4": 10.33, "B2GP-PLYP-D3(BJ)": 10.19, "CCSD(T)": 10.32}, {"member": "e⁻ + SnH(vinyl) → Sn(vinyl)⁺ + H + 2 e⁻ (X = vinyl, vinyl)", "ωB97M-V": 9.31, "PBE0-D3(BJ)": 9.26, "r²SCAN-D4": 9.36, "B2GP-PLYP-D3(BJ)": 9.2, "CCSD(T)": 9.36}, {"member": "e⁻ + SnH(SiH3) → Sn(SiH3)⁺ + H + 2 e⁻ (X = SiH3, silyl)", "ωB97M-V": 9.66, "PBE0-D3(BJ)": 9.63, "r²SCAN-D4": 9.77, "B2GP-PLYP-D3(BJ)": 9.56, "CCSD(T)": 9.7}, {"member": "e⁻ + SnHF → SnF⁺ + H + 2 e⁻ (X = F)", "ωB97M-V": 9.77, "PBE0-D3(BJ)": 9.74, "r²SCAN-D4": 9.83, "B2GP-PLYP-D3(BJ)": 9.67, "CCSD(T)": 9.8}, {"member": "e⁻ + SnHCl → SnCl⁺ + H + 2 e⁻ (X = Cl)", "ωB97M-V": 9.66, "PBE0-D3(BJ)": 9.61, "r²SCAN-D4": 9.7, "B2GP-PLYP-D3(BJ)": 9.55, "CCSD(T)": 9.68}, {"member": "e⁻ + SnHBr → SnBr⁺ + H + 2 e⁻ (X = Br)", "ωB97M-V": 9.59, "PBE0-D3(BJ)": 9.52, "r²SCAN-D4": 9.6, "B2GP-PLYP-D3(BJ)": 9.45, "CCSD(T)": 9.59}, {"member": "e⁻ + SnHI → SnI⁺ + H + 2 e⁻ (X = I)", "ωB97M-V": 9.5, "PBE0-D3(BJ)": 9.4, "r²SCAN-D4": 9.47, "B2GP-PLYP-D3(BJ)": 9.31, "CCSD(T)": 9.45}, {"member": "e⁻ + SnH(NH2) → Sn(NH2)⁺ + H + 2 e⁻ (X = NH2, amido)", "ωB97M-V": 9.28, "PBE0-D3(BJ)": 9.23, "r²SCAN-D4": 9.34, "B2GP-PLYP-D3(BJ)": 9.17, "CCSD(T)": 9.31}, {"member": "e⁻ + SnH(NMe2) → Sn(NMe2)⁺ + H + 2 e⁻ (X = NMe2, dimethylamido)", "ωB97M-V": 9.04, "PBE0-D3(BJ)": 8.96, "r²SCAN-D4": 9.05, "B2GP-PLYP-D3(BJ)": 8.87, "CCSD(T)": 9.03}, {"member": "e⁻ + SnH(OMe) → Sn(OMe)⁺ + H + 2 e⁻ (X = OMe, methoxo)", "ωB97M-V": 9.09, "PBE0-D3(BJ)": 9.03, "r²SCAN-D4": 9.09, "B2GP-PLYP-D3(BJ)": 8.92, "CCSD(T)": 9.1}], "agreement": {"margin": 0.05, "all methods": {"on_each_member's_sign": {"agree": 13, "disagree": 0}, "on_each_pair's_order": {"agree": 70, "disagree": 0, "too_close_to_tell": 8}}, "PBE0-D3(BJ) against ωB97M-V": {"on_each_member's_sign": {"agree": 13, "disagree": 0}, "on_each_pair's_order": {"agree": 70, "disagree": 0, "too_close_to_tell": 8}, "mean_difference": -0.0546, "mean_absolute_difference_as_percent_of_the_mean_size": 0.6, "mean_absolute_difference_in_changes_between_members_as_percent_of_their_mean_size": 7.4}, "r²SCAN-D4 against ωB97M-V": {"on_each_member's_sign": {"agree": 13, "disagree": 0}, "on_each_pair's_order": {"agree": 70, "disagree": 0, "too_close_to_tell": 8}, "mean_difference": 0.0492, "mean_absolute_difference_as_percent_of_the_mean_size": 0.6, "mean_absolute_difference_in_changes_between_members_as_percent_of_their_mean_size": 13.4}, "B2GP-PLYP-D3(BJ) against ωB97M-V": {"on_each_member's_sign": {"agree": 13, "disagree": 0}, "on_each_pair's_order": {"agree": 70, "disagree": 0, "too_close_to_tell": 8}, "mean_difference": -0.122, "mean_absolute_difference_as_percent_of_the_mean_size": 1.3, "mean_absolute_difference_in_changes_between_members_as_percent_of_their_mean_size": 9.3}, "CCSD(T) against ωB97M-V": {"on_each_member's_sign": {"agree": 13, "disagree": 0}, "on_each_pair's_order": {"agree": 70, "disagree": 0, "too_close_to_tell": 8}, "mean_difference": 0.0238, "mean_absolute_difference_as_percent_of_the_mean_size": 0.3, "mean_absolute_difference_in_changes_between_members_as_percent_of_their_mean_size": 8.5}}}, {"quantity": "the threshold at 0 K of dissociative attachment, with the electron on what remains, in eV", "methods_and_checks": ["A threshold is the least energy that an electron has to bring for the parts at rest, with no barrier or resonance calculated, and a negative one means that the step gives out energy. Single points in PySCF, in a triple-zeta basis with diffuse functions (quadruple zeta for CCSD(T)), on ωB97X-D3(BJ) structures, with a shared spin–orbit shift and, unless the value is vertical, zero-point energy. A member may never have been made. Each ion has the lowest form that any start reached. Other isomers weren't searched for, and may lie lower. Thresholds of attachment aren't checked against measurements."], "members": [{"member": "e⁻ + SnH2 → SnH⁻ + H (X = H)", "ωB97M-V": 1.5, "PBE0-D3(BJ)": 1.28, "r²SCAN-D4": 1.2, "B2GP-PLYP-D3(BJ)": 1.41, "CCSD(T)": 1.41}, {"member": "e⁻ + SnHMe → SnMe⁻ + H (X = Me)", "ωB97M-V": 1.77, "PBE0-D3(BJ)": 1.56, "r²SCAN-D4": 1.49, "B2GP-PLYP-D3(BJ)": 1.66, "CCSD(T)": 1.67}, {"member": "e⁻ + SnHEt → SnEt⁻ + H (X = Et)", "ωB97M-V": 1.74, "PBE0-D3(BJ)": 1.52, "r²SCAN-D4": 1.44, "B2GP-PLYP-D3(BJ)": 1.63, "CCSD(T)": 1.63}, {"member": "e⁻ + SnH(CF3) → Sn(CF3)⁻ + H (X = CF3, trifluoromethyl)", "ωB97M-V": 0.96, "PBE0-D3(BJ)": 0.79, "r²SCAN-D4": 0.72, "B2GP-PLYP-D3(BJ)": 0.86, "CCSD(T)": 0.87}, {"member": "e⁻ + SnH(vinyl) → Sn(vinyl)⁻ + H (X = vinyl, vinyl)", "ωB97M-V": 1.63, "PBE0-D3(BJ)": 1.41, "r²SCAN-D4": 1.33, "B2GP-PLYP-D3(BJ)": 1.54, "CCSD(T)": 1.53}, {"member": "e⁻ + SnH(SiH3) → Sn(SiH3)⁻ + H (X = SiH3, silyl)", "ωB97M-V": 1.06, "PBE0-D3(BJ)": 0.87, "r²SCAN-D4": 0.79, "B2GP-PLYP-D3(BJ)": 0.99, "CCSD(T)": 0.98}, {"member": "e⁻ + SnHF → SnF⁻ + H (X = F)", "ωB97M-V": 1.49, "PBE0-D3(BJ)": 1.3, "r²SCAN-D4": 1.27, "B2GP-PLYP-D3(BJ)": 1.41, "CCSD(T)": 1.44}, {"member": "e⁻ + SnHCl → SnCl⁻ + H (X = Cl)", "ωB97M-V": 1.2, "PBE0-D3(BJ)": 1.04, "r²SCAN-D4": 1.01, "B2GP-PLYP-D3(BJ)": 1.12, "CCSD(T)": 1.15}, {"member": "e⁻ + SnHBr → SnBr⁻ + H (X = Br)", "ωB97M-V": 1.12, "PBE0-D3(BJ)": 0.97, "r²SCAN-D4": 0.94, "B2GP-PLYP-D3(BJ)": 1.04, "CCSD(T)": 1.06}, {"member": "e⁻ + SnHI → SnI⁻ + H (X = I)", "ωB97M-V": 0.99, "PBE0-D3(BJ)": 0.86, "r²SCAN-D4": 0.83, "B2GP-PLYP-D3(BJ)": 0.94, "CCSD(T)": 0.94}, {"member": "e⁻ + SnH(NH2) → Sn(NH2)⁻ + H (X = NH2, amido)", "ωB97M-V": 2.18, "PBE0-D3(BJ)": 1.98, "r²SCAN-D4": 1.95, "B2GP-PLYP-D3(BJ)": 2.1, "CCSD(T)": 2.11}, {"member": "e⁻ + SnH(NMe2) → Sn(NMe2)⁻ + H (X = NMe2, dimethylamido)", "ωB97M-V": 2.1, "PBE0-D3(BJ)": 1.91, "r²SCAN-D4": 1.89, "B2GP-PLYP-D3(BJ)": 2.04, "CCSD(T)": 2.06}, {"member": "e⁻ + SnH(OMe) → Sn(OMe)⁻ + H (X = OMe, methoxo)", "ωB97M-V": 1.79, "PBE0-D3(BJ)": 1.58, "r²SCAN-D4": 1.55, "B2GP-PLYP-D3(BJ)": 1.71, "CCSD(T)": 1.72}], "agreement": {"margin": 0.05, "all methods": {"on_each_member's_sign": {"agree": 13, "disagree": 0}, "on_each_pair's_order": {"agree": 70, "disagree": 0, "too_close_to_tell": 8}}, "PBE0-D3(BJ) against ωB97M-V": {"on_each_member's_sign": {"agree": 13, "disagree": 0}, "on_each_pair's_order": {"agree": 72, "disagree": 0, "too_close_to_tell": 6}, "mean_difference": -0.189, "mean_absolute_difference_as_percent_of_the_mean_size": 12.6, "mean_absolute_difference_in_changes_between_members_as_percent_of_their_mean_size": 6.9}, "r²SCAN-D4 against ωB97M-V": {"on_each_member's_sign": {"agree": 13, "disagree": 0}, "on_each_pair's_order": {"agree": 72, "disagree": 0, "too_close_to_tell": 6}, "mean_difference": -0.24, "mean_absolute_difference_as_percent_of_the_mean_size": 16.0, "mean_absolute_difference_in_changes_between_members_as_percent_of_their_mean_size": 11.6}, "B2GP-PLYP-D3(BJ) against ωB97M-V": {"on_each_member's_sign": {"agree": 13, "disagree": 0}, "on_each_pair's_order": {"agree": 71, "disagree": 0, "too_close_to_tell": 7}, "mean_difference": -0.0831, "mean_absolute_difference_as_percent_of_the_mean_size": 5.5, "mean_absolute_difference_in_changes_between_members_as_percent_of_their_mean_size": 4.1}, "CCSD(T) against ωB97M-V": {"on_each_member's_sign": {"agree": 13, "disagree": 0}, "on_each_pair's_order": {"agree": 71, "disagree": 0, "too_close_to_tell": 7}, "mean_difference": -0.0738, "mean_absolute_difference_as_percent_of_the_mean_size": 4.9, "mean_absolute_difference_in_changes_between_members_as_percent_of_their_mean_size": 5.6}}}]}